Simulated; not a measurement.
{"formula": "Sn2SeS", "space_group": "Pmn2_1", "property": "Seebeck coefficient against doping and temperature", "of": {"carriers": "electrons"}, "method": {"name": "Boltzmann equation at a constant relaxation time, on r²SCAN's bands with spin–orbit coupling and without rVV10", "program": "The DFT code and BoltzTraP2 26.3.1", "known_error": "In our tests on 18 doped crystals with gaps under 1 eV in r²SCAN, it missed 76 measured coefficients by 24 μV/K in the median, and nine in ten by under 100. Our checks add no k-points between the lines that a note describes, so a value can occasionally be off by several times what they show, above all where many bands cross near an edge, as in a supercell."}, "notes": ["Each mass is that of one parabolic band with as many electrons and the same conductivity or Seebeck coefficient. Those are of the electrons alone, and count the undoped crystal's own among them.", "The values without an axis are for grains of all orientations side by side.", "While one sign of carrier conducts, the coefficient depends on how the relaxation time changes with energy, and not on its length. The second set of values has scattering in proportion to the density of states, which in doped crystals missed measurements by more, nearly always falling short, and sometimes had the wrong sign.", "Doping only moves the Fermi level in the static crystal's bands, which is crude at 10²¹ per cm³. Phonon drag and polarons are left out, and whether the crystal can be so doped or so heated isn't calculated."], "caution": "Some of these results are doubtful; see the notes after them.", "values": {"net_doping_per_cm3": [1e+18, 1e+19, 1e+20, 1e+21], "seebeck_coefficient_microvolt_per_K": {"300 K": [-383, -194, -74, -39], "600 K": [-499, -307, -164, -77], "900 K": [-504, -402, -234, -109]}, "seebeck_coefficient_with_scattering_by_density_of_states_microvolt_per_K": {"300 K": [-335, -150, -15, -11], "600 K": [-418, -224, -56, -20], "900 K": [-440, -283, -106, -28]}, "seebeck_coefficient_by_axis_microvolt_per_K": {"a": {"300 K": [-378, -189, -60, -29], "600 K": [-477, -284, -128, -63], "900 K": [-407, -360, -191, -94]}, "b": {"300 K": [-398, -209, -108, -47], "600 K": [-559, -368, -228, -90], "900 K": [-651, -473, -292, -123]}, "c": {"300 K": [-381, -192, -69, -32], "600 K": [-489, -297, -147, -64], "900 K": [-489, -380, -211, -93]}}, "conductivity_over_relaxation_time_1e18_per_ohm_m_s": {"300 K": [0.11, 1.1, 9.5, 78], "600 K": [0.1, 1.0, 9.2, 74], "900 K": [0.11, 0.91, 8.6, 69]}, "conductivity_over_relaxation_time_by_axis_1e18_per_ohm_m_s": {"a": {"300 K": [0.15, 1.4, 11, 48], "600 K": [0.12, 1.2, 9.7, 47], "900 K": [0.12, 0.94, 8.0, 45]}, "b": {"300 K": [0.056, 0.57, 6.4, 120], "600 K": [0.066, 0.67, 8.0, 110], "900 K": [0.092, 0.83, 9.1, 110]}, "c": {"300 K": [0.13, 1.3, 11, 65], "600 K": [0.12, 1.1, 9.9, 61], "900 K": [0.12, 0.96, 8.6, 57]}}, "undoped_seebeck_coefficient_microvolt_per_K": {"600 K": -199, "900 K": -174}, "undoped_seebeck_coefficient_with_scattering_by_density_of_states_microvolt_per_K": {"600 K": -554, "900 K": -341}, "undoped_seebeck_coefficient_by_axis_microvolt_per_K": {"a": {"600 K": 10, "900 K": 50}, "b": {"600 K": -877, "900 K": -679}, "c": {"600 K": -221, "900 K": -180}}, "undoped_conductivity_over_relaxation_time_1e18_per_ohm_m_s": {"600 K": 0.0019, "900 K": 0.054}, "undoped_conductivity_over_relaxation_time_by_axis_1e18_per_ohm_m_s": {"a": {"600 K": 0.0027, "900 K": 0.073}, "b": {"600 K": 0.00078, "900 K": 0.032}, "c": {"600 K": 0.0021, "900 K": 0.056}}, "undoped_carriers_of_each_sign_per_cm3": {"600 K": 1.2e+16, "900 K": 3.7e+17}, "fermi_level_above_the_conduction_band_bottom_eV": {"300 K": [-0.05, 0.02, 0.17, 0.41], "600 K": [-0.16, -0.03, 0.13, 0.39], "900 K": [-0.3, -0.12, 0.08, 0.37]}, "conductivity_mass_in_electron_masses": {"300 K": [0.25, 0.26, 0.3, 0.36], "600 K": [0.28, 0.28, 0.31, 0.38], "900 K": [0.31, 0.31, 0.33, 0.41]}, "seebeck_mass_in_electron_masses": {"300 K": [0.42, 0.42, 0.55, 1.3], "600 K": [0.52, 0.54, 0.75, 1.3], "900 K": [0.75, 0.76, 0.92, 1.3]}, "highest_power_factor_over_relaxation_time_1e10_W_per_m_K2_s": {"300 K": 16, "600 K": 47, "900 K": 84}, "doping_at_that_power_factor_per_cm3": {"300 K": 4e+20, "600 K": 6e+20, "900 K": 8e+20}, "seebeck_coefficient_at_that_power_factor_microvolt_per_K": {"300 K": -68, "600 K": -100, "900 K": -123}, "with_a_coefficient_of_at_least_100_microvolt_per_K": {"highest_power_factor_over_relaxation_time_1e10_W_per_m_K2_s": {"300 K": 4.5}, "doping_at_that_power_factor_per_cm3": {"300 K": 2e+19}, "seebeck_coefficient_at_that_power_factor_microvolt_per_K": {"300 K": -134}}, "gap_of_these_bands_eV": 0.85}, "structure": {"cell": {"a": 4.038, "b": 11.342, "c": 4.524}, "sites": [["Sn", "2a", 0, 0.1278, 0], ["Sn", "2a", 0, 0.6364, 0.2549], ["Se", "2a", 0, 0.3952, 0.349], ["S", "2a", 0, 0.9019, 0.8756]], "relaxed_in": "r²SCAN+rVV10", "starting_structure": "a calculated one from the Open Quantum Materials Database"}, "ground_state": {"method": "r²SCAN+rVV10", "program": "dft", "energy_above_hull_meV_per_atom": 5, "magnetic_order": "none"}, "notes_on_the_results": {"notes": ["The undoped crystal's own electrons and holes change the coefficient by 10 μV/K or more up to 10¹⁸ per cm³ at 900 K, and the second set's often at heavier doping and lower temperature too. Those values hang on the gap, and on giving electrons and holes the same relaxation time. r²SCAN usually makes a gap too narrow. HSE06 gives these bands a gap of 1.01 eV.", "The bands have a gap of 0.85 eV, against a gap of 0.88 eV without spin–orbit coupling.", "Within 0.3 eV of their bottom, the conduction bands have minima at a point near k = (0.32, 0, 0) (2 valleys), at a point near k = (0.5, 0, 0.14) (2 valleys, in one spin–orbit branch, 0.22 eV higher), at Γ (one valley, 0.22 eV higher) and at a point near k = (0.5, 0, 0.15) (2 valleys, in one spin–orbit branch, 0.24 eV higher). Here k is in the reciprocal axes of the conventional cell. Valleys with a barrier of under 15 meV between them count as one. Where the coupling parts the spins, a valley that is named for a point may lie beside it. Where two bands cross, the interpolation can make the crossing look like a valley.", "The sums count the calculated bands' states within 1.2 eV of the band edges, with BoltzTraP2's limit on the Fermi function's argument (fd._FD_XMAX) set to 60. For the second set, our script finds the mean squared velocity at each energy in bins of 0.005 meV, on up to eight randomly shifted k-meshes.", "BoltzTraP2 interpolated the bands from 1,121 k-points that symmetry leaves distinct, and misses further points near the edges by about 5 meV. The crystal's lattice planes lie up to 11.3 Å apart, so each k-point near a band edge was put on a line of 12 across the zone, at right angles to those planes. As a check, the sums were repeated with lines of half as many, and with a Fourier series that is smoother from one line to the next, each time with other random shifts. That changes the given tables of Seebeck coefficients and conductivities by 2% or less, with a coefficient's size taken as at least 86 μV/K and at most 500.", "The undoped values hang on the gap, and the coefficient above all on the assumption that electrons and holes have the same relaxation time. At 600 K they hold only for a perfect crystal, since a real one's defects can outnumber so few carriers. At 300 K so few carriers cross the gap that they aren't given.", "The highest power factor is sought among the dopings of 10¹⁷ to 10²¹ per cm³ that give the coefficient the carriers' own sign, and leave the Fermi level within 0.5 eV of the gap. At 300 K its coefficient is under 100 μV/K in size, so the carriers' own conduction of heat would leave a poor thermoelectric.", "The remaining notes are on the crystal's structure and ground state.", "At its size, the gap in r²SCAN+rVV10 is typically 20 to 40% too narrow, by our tests, and can be under half the real one."]}, "run_times": {"this_property": ["r²SCAN single point, 2 runs (8 atoms): 11 s (50 k-points) and 19 s (192 k-points) on 4 vCPUs (AMD EPYC).", "r²SCAN single point with band energies, 4 runs (8 atoms, 50 k-points): from 8 s (bands at 41 k-points) to 15 s (bands at 30 k-points) on 4 vCPUs (AMD EPYC), summing to 50 s.", "r²SCAN+SOC single point with band energies, 4 runs (8 atoms, 50 k-points): from 27 s (bands at 44 k-points) to 73 s (bands at 254 k-points) on 16 vCPUs (Intel Xeon), summing to 3.1 min.", "r²SCAN+SOC single point with band energies, 3 runs (8 atoms, 50 k-points): from 3.8 min (bands at 217 k-points) to 4.3 min (bands at 218 k-points) on 4 vCPUs (Intel Xeon), summing to 12 min.", "BoltzTraP2, band interpolation and Boltzmann transport, 3 runs (8 atoms, 16 bands): from 68 s to 1.9 min (both of those: 1,121 irreducible k-points) on 4 vCPUs (AMD EPYC), summing to 4.5 min.", "BoltzTraP2, band interpolation and search for valleys (8 atoms, 16 bands, 474 irreducible k-points): 19 s on 4 vCPUs (AMD EPYC).", "Together these used 2.0 vCPU-hours."]}}